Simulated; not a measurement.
{"step": "CCCHC(CF)O* → CCCHC(C)O* + F*", "face": "θ-CuAl₂(101)", "about": "Part of a network of reactions for the thermal atomic layer deposition of CuAl2 on itself. The slab was cut from the crystal at rev-vdW-DF2's lattice (a = 6.044, c = 4.870 Å), and is 6.3 Å thick, with its lowest 42% of atoms held and Al and Cu outermost. In rev-vdW-DF2 its surface energy is 20% above that of the lowest face that was tried, (001), at chemical potentials midway between those of the film's equilibria with its two neighbouring solids. In rev-vdW-DF2's tests of this slab with Cl, CO and an adatom, a finer k-mesh than the energies' moved an energy of adsorption by up to 0.03 eV (2.5%), a wider cell (where the site was the same) by 0.01 eV (1.1%), and more held layers by 0.11 eV (10.4%), where the percentages are of those energies' mean size. By rev-vdW-DF2's static energies this ending would take up more Al even at the film's Al-poor limit, so a lone fragment here binds to a face that would probably be partly covered. The film is taken to be this form of the crystal, though it may grow in another, or be amorphous.", "method": "Plane-wave PAW DFT in our DFT code. rev-vdW-DF2 made the structures and vibrations, from starts that learned potentials proposed, and r²SCAN+rVV10, optB88-vdW and RPBE are single points on those structures. optB88-vdW is close kin to rev-vdW-DF2, so their agreement shows little, and RPBE has no dispersion, so it binds large fragments too weakly. A star marks what is adsorbed. Each fragment is alone in its cell on a clean face, where a film that grows is crowded and rough. Energies are electronic, with no zero-point energy unless they say so. The slab is Al48Cu24, with its lowest 30 atoms held, in a cell of 1.41 nm² by 22.5 Å, with a dipole correction. Its k-mesh is 2×2 shifted for structures and 3×3 shifted for energies, which are extrapolated from a Gaussian smearing of 0.2 eV. Each energy had a search for lower electronic states. rev-vdW-DF2's also tested for a magnet, and the other methods have spin only where it found one. Wavenumbers are with the slab held still, so by the reduced mass the stretch of a bond to one of its atoms is too low, by up to about half where that atom is much the lighter. Reactants and products are each at their lowest found, and apart, from runs that aren't among those timed here. Atoms count as bonded within 1.22 times the sum of their covalent radii plus 0.1 Å, and hollows of different stacking aren't told apart.", "search": "The learned potential PET-MAD began 18 scans and 40 guesses with the bonds half made, and refined the lowest, which it also tried at 24 other places. Another learned potential climbed from 32 copies of the lowest tops. DFT tried 3 of the lowest paths, and a lower one may exist. Moves between sites and conformers are taken to be faster than the step. One calculator jumped between all these structures, which is the likely cause of any warning on its trajectory's energy.", "known_errors": ["Against 15 barriers of small molecules on Ru, Rh, Ir and NiAl, derived from measurements (three are those of functionals that match molecular beams, one of them RPBE), the mean absolute error was 0.41 eV (46% of the mean size) in rev-vdW-DF2, 0.50 (55%) in r²SCAN+rVV10, 0.35 (39%) in optB88-vdW and 0.16 (18%) in RPBE. On average rev-vdW-DF2 put the 7 from the gas 0.56 eV (77%) too low, the 5 splittings on the surface 0.29 eV (31%) too low and the 3 recombinations 0.28 eV (22%) too high. In rev-vdW-DF2, 29 differences between them of over 0.2 eV (0.87 on average) were 58% off, and 86% had the right sign. So rev-vdW-DF2 missed our pass mark (0.2 eV and 25%, with differences under 50% off and 85% right in sign). RPBE met it. Trends between faces are barely tested. No measured case had a halogen, a precursor or a large ligand, or was on Mo or a silicide.", "A random 162 steps were searched again on PET-MAD alone, about three times as hard and from another seed. In rev-vdW-DF2 its top was over 0.1 eV lower (about 14% of a typical barrier) in 24, and that much higher in 11. Only 10 of the lower ones were converged saddles that lead to the products, and those were at most 0.5 eV lower.", "As a test of the program alone, VASP made r²SCAN+rVV10 single points on the same structures for 1099 steps of smaller fragments without spin. Its barriers differed from our DFT code's by a mean 0.004 eV (0.6% of their mean size), and by at most 0.03."], "outcome": "The top is a saddle that was converged on DFT's forces, with a negative curvature along its mode. DFT relaxations from its two sides gave the structures before and after it. Those could stop at 0.05 eV/Å, so either may be a shelf and no true minimum.", "top_above_the_reactants_eV": {"r²SCAN+rVV10": 0.83, "optB88-vdW": 0.63, "RPBE": 0.98}, "reaction_energy_eV": {"rev-vdW-DF2": -1.94, "r²SCAN+rVV10": -2.04, "optB88-vdW": -2.03, "RPBE": -2.03, "range": "0.10 eV, 5% of their mean size (0.10 eV without RPBE)", "signs": "agree"}, "rates": {"about": "By transition-state theory, at kT/h over the highest in free energy of the top and the two sides, with no tunnelling, diffusion or count of equivalent paths. Where two fragments meet, a constant is per site, and is to be multiplied by both coverages. The adsorbate's atoms vibrate harmonically on a rigid slab, with imaginary modes and those under 50 cm⁻¹ raised to that, which understates the entropy of what is loosely bound.", "°C": [200, 300, 400], "forward": {"rev-vdW-DF2_zero_point_change_to_the_top_eV": -0.06, "rev-vdW-DF2_prefactor_over_the_top_at_300_°C_per_s": "2.0e+12", "log10_rate_constant_per_s": {"rev-vdW-DF2": [5.5, 6.7, 7.6], "r²SCAN+rVV10": [4.0, 5.5, 6.5], "optB88-vdW": [6.2, 7.3, 8.0], "RPBE": [2.5, 4.2, 5.4], "range": [3.7, 3.1, 2.6], "range_without_RPBE": [2.2, 1.8, 1.5]}}, "backward": {"rev-vdW-DF2_zero_point_change_to_the_top_eV": -0.03, "rev-vdW-DF2_prefactor_over_the_top_at_300_°C_per_s": "3.4e+11", "log10_rate_constant_per_s": {"rev-vdW-DF2": [-16.2, -11.4, -8.0], "r²SCAN+rVV10": [-18.8, -13.5, -9.8], "optB88-vdW": [-16.4, -11.5, -8.1], "RPBE": [-20.2, -14.7, -10.8], "range": [4.0, 3.3, 2.8], "range_without_RPBE": [2.6, 2.1, 1.8]}}}, "in_rev-vdW-DF2": {"apart": {"CCCHC(CF)O*": "C to 2 Al and 1 Cu; C to 1 Al; O to 2 Al; C to 1 Al and 1 Cu", "CCCHC(C)O*": "C to 1 Al and 1 Cu; C to 1 Al; C to 3 Al; O to 1 Al", "F*": "F to 1 Al"}, "along_the_path": {"before": {"eV_against_the_top_on_the_structures_mesh": -0.18, "parting_C7–F8_Å": 1.39, "bonded": "C to 3 Al; C to 2 Al; C to 1 Cu (×2); O to 2 Al; C to 1 Al"}, "top": {"eV_against_the_top_on_the_structures_mesh": 0.0, "parting_C7–F8_Å": 1.71, "bonded": "C to 3 Al; C to 1 Al; C to 1 Cu (×2); O to 2 Al; C to 1 Al and 1 Cu; F to 1 Al"}, "after": {"eV_against_the_top_on_the_structures_mesh": -1.97, "parting_C7–F8_Å": 2.96, "bonded": "C to 3 Al; C to 2 Al; C to 1 Cu; C to 1 Al and 1 Cu; O to 2 Al; C to 2 Al and 1 Cu; F to 2 Al"}}, "at_the_top": {"bonds_to_the_slab_Å": {"C1–Al(s)": [1.98, 2.02, 2.12], "C2–Al(s)": [2.02], "C3–Cu(s)": [2.29], "C5–Cu(s)": [2.18], "O6–Al(s)": [1.91, 2.06], "C7–Al(s)": [2.01], "C7–Cu(s)": [2.13], "F8–Al(s)": [1.85]}, "own_bonds_Å": {"C1–C2": 1.42, "C2–C3": 1.4, "C3–H4": 1.09, "C3–C5": 1.46, "C5–O6": 1.39, "C5–C7": 1.4, "C7–F8": 1.71}, "bader_charge_e": -4.63, "bader_charges_e": {"C1": -1.76, "C2": -0.64, "C3": -0.1, "H4": 0.06, "C5": 0.44, "O6": -1.37, "C7": -0.51, "F8": -0.75}, "work_function_eV": {"clean": 4.6, "with_it": 4.49}, "d_band_centre_of_the_bonded_atoms_when_clean_eV": -3.3, "largest_move_of_a_slab_atom_Å": 0.89, "wavenumbers_cm-1": "282i 150 178 220 278 300 335 370 377 422 458 517 543 599 614 730 752 855 1047 1145 1219 1334 1361 3041", "structure_Å": "C1 0.00 0.00 0.13; C2 1.22 0.40 0.75; C3 2.13 -0.34 1.51; H4 1.93 -1.30 2.00; C5 3.49 0.19 1.45; O6 3.64 1.56 1.30; C7 4.52 -0.69 1.12; F8 5.83 0.38 0.85; Al(s) 0.97 -0.17 -1.75; Al(s) -1.12 1.57 -0.29; Al(s) -0.93 -1.79 -0.04; Al(s) 2.03 2.17 0.18; Cu(s) 3.14 -0.71 -0.50; Al(s) 4.98 1.76 -0.04; Al(s) 4.86 -2.41 0.14"}}, "notes_on_the_results": {"doubts": ["The top moves an atom of the slab by 0.89 Å, so it doesn't simply lie on the face as that was cut."]}, "run_times": ["a search for a fragment's poses with the learned potential PET-MAD (80 atoms): 530 s on 16 vCPUs (AMD EPYC).", "a search for a step's saddles with the learned potential PET-MAD (80 atoms): 642 s on 16 vCPUs (AMD EPYC).", "rev-vdW-DF2 search for a saddle and its ends in our DFT code, with the learned potential PET-MAD choosing the steps, 2 runs (80 atoms): 355 to 1,161 s each on 16 vCPUs (AMD EPYC, Intel Xeon).", "rev-vdW-DF2 relaxation of a slab in our DFT code (72 atoms): 53 s on 16 vCPUs (Intel Xeon).", "rev-vdW-DF2 single point on a slab in our DFT code, with a search for lower electronic states, 3 runs (72 to 80 atoms): 18 to 276 s each on 16 vCPUs (AMD EPYC, Intel Xeon).", "r²SCAN+rVV10 single point on a slab in our DFT code, with a search for lower electronic states, 2 runs (72 to 80 atoms): 152 to 198 s each on 16 vCPUs (AMD EPYC, Intel Xeon).", "optB88-vdW single point on a slab in our DFT code, with a search for lower electronic states, 2 runs (72 to 80 atoms): 28 to 43 s each on 16 vCPUs (AMD EPYC).", "RPBE single point on a slab in our DFT code, with a search for lower electronic states, 2 runs (72 to 80 atoms): 21 to 26 s each on 16 vCPUs (AMD EPYC).", "searches for saddles and their ends with a learned potential, and not DFT (80 atoms): 29 s on one shared H100.", "rev-vdW-DF2 force constants of an adsorbate by finite differences in our DFT code, 2 runs (80 atoms): 539 to 657 s each on 16 vCPUs (Intel Xeon)."]}